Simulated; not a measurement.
{"guest": "In", "face": "Rh(211)", "about": "In in place of Rh, from the face inwards. That bears on whether it gathers at the face of a growing film of Rh, or is buried in it. The face was cut from the crystal with a = 3.81 Å. It has (111) terraces three atoms wide, between (100) steps. In r²SCAN+rVV10 a thinner clean slab has a lower magnetic state, which isn't used.", "method": "Plane-wave PAW DFT in VASP 6.6.1, with its usual datasets at 450 eV. rev-vdW-DF2 made the structures, from the proposals of the learned potential PET-MAD. RPBE, BEEF-vdW and r²SCAN+rVV10 are single points on those, with all lengths scaled to each one's own lattice. The face is an ideal one, in a small cell with no other defect, and energies are electronic unless they say otherwise. The slab is Rh56, 10.0 Å thick with its lowest 16 atoms held, in a cell of 0.71 nm² by 23.6 Å. Its k-mesh is 3×3 for structures and 4×4 shifted for energies, which are extrapolated from a Gaussian smearing of 0.2 eV, and have a dipole correction. The slab's runs have no spin, and each state was tested for a magnet from one start in rev-vdW-DF2. Against rev-vdW-DF2's, lengths are +1.2% in RPBE, +1.2% in BEEF-vdW, -0.3% in r²SCAN+rVV10. The guest is counted from InH3 less 3/2 H2, in the gas, and the atom that it replaces from solid Rh.", "search": "One Rh atom was replaced in each of 4 of its planes. At each site, PET-MAD relaxed 32 starts up to 1.5 Å off the site, and DFT the lowest one or two that stayed within 2.4 Å of it and left the other atoms on theirs. Any structure in which whole planes of the film had slid was set aside, even if lower, since these values are for the unfaulted film. The guest may be lower between the atoms, on top of the face, or where a neighbour has filled the site, none of which is sought here, and nor is any barrier.", "known_errors": ["Our check against measurements, mostly quoted ones, had only lone atoms in pure metals, with no halogen and only two on a lattice site. It added the interstitials' zero-point energies. For the deepest H's energy against the enthalpy of solution in the bulk, in 14 cases (H), rev-vdW-DF2 was off by a mean 0.11 eV (24% of their mean size), and by 21% in the changes between them, which met our mark. The first figure is 42% in RPBE, 52% in BEEF-vdW and 23% in r²SCAN+rVV10. For the face's state against the deepest, beside the enthalpy of segregation, in 15 cases (C, S, Si and H), rev-vdW-DF2 was off by a mean 0.29 eV (23% of their mean size), and by 56% in the changes between them, which missed our mark. The first figure is 25% in RPBE, 25% in BEEF-vdW and 30% in r²SCAN+rVV10. Those on a lattice site were off by 0.70 eV (50%) and 0.75 eV (79%), against measurements that we had marked beforehand as weak.", "In random samples, the differences between a case's states and tops moved by a mean 0.01 eV (1% of their mean size) and at most 0.10 eV, in 174 cases, with two more k-points each way in rev-vdW-DF2. Lone atoms' formation energies then moved by a mean 0.01 eV (1% of their mean size) and at most 0.14 eV, in 171 cases. The Bader charges' grid wasn't tested.", "Our DFT code, a second code with its own datasets, differed on the energies between states and tops by a mean 0.02 eV (1% of their mean size) and at most 0.14 eV, in 122 cases, and in r²SCAN+rVV10 by a mean 0.02 eV (1% of their mean size) and at most 0.15 eV, in 122 cases. It didn't repeat the formation energies.", "On lattice sites, a larger slab moved those differences in rev-vdW-DF2 by a mean 0.11 eV (13% of their mean size) and at most 0.53 eV, in 18 cases, and the formation energies by a mean 0.09 eV (5% of their mean size) and at most 0.59 eV, in 20 cases.", "Between the atoms, a larger slab moved those differences in rev-vdW-DF2 by a mean 0.08 eV (4% of their mean size) and at most 0.37 eV, in 9 cases, and the formation energies by a mean 0.05 eV (4% of their mean size) and at most 0.20 eV, in 9 cases.", "With three times the starts, on the same potential, 1 of 119 states and 1 of 15 tops were new or over 0.05 eV lower."], "sites": [{"site_under_the_outermost_atoms_Å": 0.0, "the_guest_lies": "in the site", "formation_energy_eV": {"rev-vdW-DF2": -4.14, "RPBE": -3.51, "BEEF-vdW": -3.9, "r²SCAN+rVV10": -4.25, "range": "0.74 eV, 19% of their mean size", "signs": "agree"}, "energy_over_that_at_4.5_Å_eV": {"rev-vdW-DF2": -2.01, "RPBE": -1.76, "BEEF-vdW": -1.73, "r²SCAN+rVV10": -1.97, "range": "0.28 eV, 15% of their mean size", "signs": "agree"}, "in_rev-vdW-DF2": {"move_off_the_site_Å": 0.37, "height_over_the_clean_face's_outermost_atoms_Å": 0.35, "nearest_neighbours_Å": {"Rh": [2.78, 2.78, 2.81, 2.85, 2.85, 2.89, 2.89]}, "bader_charge_e": 0.5, "largest_move_of_a_film_atom_Å": 0.07, "it_and_its_neighbours_Å": "In 0.00 0.00 0.35; Rh 1.67 2.19 0.02; Rh -1.81 -2.08 0.02; Rh 1.69 -1.38 -1.42; Rh -0.90 2.49 -0.72; Rh -2.62 0.39 -0.72; Rh 0.83 1.06 -2.21; Rh -0.87 -1.02 -2.21"}}, {"site_under_the_outermost_atoms_Å": 0.7, "the_guest_lies": "in the site", "formation_energy_eV": {"rev-vdW-DF2": -3.78, "RPBE": -3.22, "BEEF-vdW": -3.6, "r²SCAN+rVV10": -3.93, "range": "0.71 eV, 20% of their mean size", "signs": "agree"}, "energy_over_that_at_4.5_Å_eV": {"rev-vdW-DF2": -1.64, "RPBE": -1.47, "BEEF-vdW": -1.43, "r²SCAN+rVV10": -1.65, "range": "0.22 eV, 14% of their mean size", "signs": "agree"}, "in_rev-vdW-DF2": {"move_off_the_site_Å": 0.56, "height_over_the_clean_face's_outermost_atoms_Å": -0.19, "nearest_neighbours_Å": {"Rh": [2.74, 2.74, 2.75, 2.75, 2.79, 2.79, 3.09, 3.09, 3.14]}, "bader_charge_e": 0.6, "largest_move_of_a_film_atom_Å": 0.05, "it_and_its_neighbours_Å": "In 0.00 0.00 -0.19; Rh 0.99 -2.54 0.01; Rh 2.69 -0.46 0.01; Rh -2.44 0.23 -1.43; Rh -0.71 2.34 -1.43; Rh -1.57 -2.25 -0.71; Rh 1.89 1.98 -0.71; Rh -0.70 -1.14 -2.97; Rh 0.98 0.92 -2.97; Rh 1.85 -1.51 -2.23"}}, {"site_under_the_outermost_atoms_Å": 2.2, "the_guest_lies": "in the site", "formation_energy_eV": {"rev-vdW-DF2": -2.51, "RPBE": -2.11, "BEEF-vdW": -2.54, "r²SCAN+rVV10": -2.71, "range": "0.60 eV, 24% of their mean size", "signs": "agree"}, "energy_over_that_at_4.5_Å_eV": {"rev-vdW-DF2": -0.37, "RPBE": -0.36, "BEEF-vdW": -0.36, "r²SCAN+rVV10": -0.43, "range": "0.07 eV, 18% of their mean size", "signs": "agree"}, "in_rev-vdW-DF2": {"move_off_the_site_Å": 0.02, "height_over_the_clean_face's_outermost_atoms_Å": -2.21, "nearest_neighbours_Å": {"Rh": [2.68, 2.68, 2.7, 2.72, 2.73, 2.73, 2.74, 2.74, 2.76, 2.76, 2.78, 2.78]}, "bader_charge_e": 0.76, "largest_move_of_a_film_atom_Å": 0.09, "it_and_its_neighbours_Å": "In 0.00 0.00 -2.21; Rh -0.91 -1.05 0.07; Rh 0.85 1.10 0.07; Rh 1.71 -1.40 -3.76; Rh -1.72 1.41 -0.65; Rh 1.73 2.12 -2.21; Rh -1.73 -2.12 -2.21; Rh 0.86 1.08 -4.58; Rh -0.89 -1.06 -4.58; Rh -0.89 2.49 -3.00; Rh -2.62 0.38 -3.00; Rh 2.61 -0.34 -1.33; Rh 0.86 -2.49 -1.33"}}, {"site_under_the_outermost_atoms_Å": 4.5, "the_guest_lies": "in the site", "formation_energy_eV": {"rev-vdW-DF2": -2.14, "RPBE": -1.75, "BEEF-vdW": -2.17, "r²SCAN+rVV10": -2.28, "range": "0.53 eV, 25% of their mean size", "signs": "agree"}, "in_rev-vdW-DF2": {"move_off_the_site_Å": 0.03, "height_over_the_clean_face's_outermost_atoms_Å": -4.52, "nearest_neighbours_Å": {"Rh": [2.73, 2.73, 2.74, 2.74, 2.74, 2.74, 2.74, 2.74, 2.74, 2.75, 2.75, 2.75]}, "bader_charge_e": 0.72, "largest_move_of_a_film_atom_Å": 0.09, "it_and_its_neighbours_Å": "In 0.00 0.00 -4.52; Rh -2.59 0.35 -5.31; Rh -0.86 2.47 -5.31; Rh 1.74 -1.42 -6.09; Rh -0.84 -1.07 -2.14; Rh 0.88 1.04 -2.14; Rh -0.84 -1.07 -6.90; Rh 0.88 1.04 -6.90; Rh 0.87 -2.47 -3.71; Rh 2.60 -0.35 -3.71; Rh -1.74 1.42 -2.93; Rh -1.73 -2.14 -4.53; Rh 1.75 2.13 -4.53"}}], "run_times": ["rev-vdW-DF2 single points on a crystal at several volumes in VASP (1 atoms): 361 s on 16 vCPUs (AMD EPYC).", "RPBE single points on a crystal at several volumes in VASP (1 atoms): 28 s on 16 vCPUs (Intel Xeon).", "BEEF-vdW single points on a crystal at several volumes in VASP (1 atoms): 242 s on 16 vCPUs (Intel Xeon).", "r²SCAN+rVV10 single points on a crystal at several volumes in VASP (1 atoms): 82 s on 16 vCPUs (AMD EPYC).", "a search with the learned potential PET-MAD, 5 runs (56 atoms): 53 to 77 s each on 16 vCPUs (AMD EPYC, Intel Xeon).", "rev-vdW-DF2 relaxation of a slab in VASP, with the learned potential PET-MAD choosing the steps, 6 runs (56 atoms): 1,127 to 1,646 s each on 16 vCPUs (AMD EPYC, Intel Xeon).", "rev-vdW-DF2 single point on a slab in VASP, with Bader's charges by critic2, 5 runs (56 atoms): 820 to 1,546 s each on 16 vCPUs (AMD EPYC, Intel Xeon).", "RPBE, BEEF-vdW and r²SCAN+rVV10 single points on a slab in VASP, 5 runs (56 atoms): 3,254 to 6,492 s each on 16 vCPUs (AMD EPYC, Intel Xeon).", "rev-vdW-DF2 test for spin in VASP, 5 runs (56 atoms): 4,342 to 13,640 s each on 16 vCPUs (AMD EPYC).", "rev-vdW-DF2 relaxation of a molecule, and its single points in four functionals, in VASP, 2 runs (2 to 4 atoms): 132 to 344 s each on 16 vCPUs (AMD EPYC)."]}